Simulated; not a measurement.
{"formula": "Ti2CrIr2CuAl2", "space_group": "P-4m2", "property": "magnetic moments under pressure", "method": {"name": "r²SCAN, from cells of slightly less and more volume with the shape and atoms relaxed, at 0 K", "program": "dft", "known_error": "In our tests of r²SCAN on three strongly magnetic metals, the net moment's fall with pressure was within 12% of the measured one in two of them, but three times too small in YFe₂, and in 29 crystals whose d ln m/d ln V was 1 or more, another meta-GGA found no magnetic order in half, and typically differed by a factor of two in the rest."}, "notes": ["The values leave out spin–orbit coupling.", "The remaining notes are on the crystal's structure and ground state.", "r²SCAN can give a metal moments that are too large, or that the real one lacks, and can choose the wrong order."], "caution": "The crystal's structure or ground state is in some doubt; see the notes after the results.", "values": {"log_moment_slope_with_log_volume": 2.12, "hydrostatic_bulk_modulus_GPa": 184}, "structure": {"cell": {"a": 4.288, "c": 6.089}, "sites": [["Ti", "2g", 0, 0.5, 0.252], ["Cr", "1a", 0, 0, 0], ["Ir", "1b", 0.5, 0.5, 0], ["Ir", "1d", 0, 0, 0.5], ["Cu", "1c", 0.5, 0.5, 0.5], ["Al", "2g", 0, 0.5, 0.7422]], "relaxed_in": "r²SCAN", "starting_structure": "a calculated one from the Open Quantum Materials Database"}, "ground_state": {"method": "r²SCAN", "program": "dft", "energy_above_hull_meV_per_atom": 0, "magnetic_order": "antiferromagnetic"}, "notes_on_the_results": {"notes": ["With 2% less and more volume (steps of 0.02 in ln V), and the shape and atoms relaxed, in the same magnetic order, the pressure changes by +3.85 and −3.52 GPa, which is a bulk modulus of 184 GPa. Each 1% of volume changes a by 0.31% and c by 0.37%.", "The integral of the spin density's size, which is 0.44 μB per atom, changes by −4.30% when squeezed and by +4.19% when stretched, so d ln m/d ln V is 2.12.", "The remaining notes are on the crystal's structure and ground state.", "In its magnetic order, a distortion shifts atoms by up to 0.02 Å, which is averaged out in the structure that is given."]}, "run_times": {"this_property": ["r²SCAN relaxation in a fixed cell, 6 runs (32 atoms, 192 k-points, spin-polarised): from 1.9 min (2 steps) to 3.8 min (4 steps) on 16 vCPUs (AMD EPYC), summing to 18 min."]}}